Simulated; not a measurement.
{"formula": "SrThN2", "space_group": "P6_3/mmc", "property": "refractive index and optical absorption", "method": {"name": "r²SCAN by independent particles, moved to HSE06's gap, without excitons, local fields, phonons or spin–orbit coupling", "program": "dft", "known_error": "In our tests on 54 crystals with direct gaps over 1.2 eV, it missed the refractive index measured below the gap by 3% on average, while Abbe numbers were about a quarter too high, and absorption near the edge was often only half the measured."}, "notes": ["The onsets share the error of HSE06's gap. In our tests on 150 semiconductors to which it gave 1 to 4 eV, HSE06 missed the measured gap by 0.3 eV on average, and was up to about 1 eV too narrow in ionic ones.", "The remaining notes are on the crystal's structure and ground state.", "The gap in r²SCAN is typically 20 to 30% too narrow, by our tests.", "With spin–orbit coupling a gap in r²SCAN is usually too narrow, so it needn't be nearer the real one than the gap without."], "caution": "Some of these results are doubtful; see the notes after them.", "structure": {"cell": {"a": 3.707, "c": 12.281}, "sites": [["Sr", "2c", "1/3", "2/3", 0.25], ["Th", "2a", 0, 0, 0], ["N", "4f", "1/3", "2/3", 0.6046]], "relaxed_in": "r²SCAN", "starting_structure": "a calculated one from the Alexandria database"}, "values": {"refractive_index_at_long_wavelengths": 2.53, "electronic_permittivity": 6.41, "refractive_index_at_589_nm": 2.87, "refractive_index_at_589_nm_by_polarisation": {"across c": 2.91, "along c": 2.78}, "birefringence_at_long_wavelengths": 0.101, "birefringence_at_589_nm": 0.138, "abbe_number": null, "onset_of_direct_absorption_at_1_per_μm_eV": 2.01, "onset_above_band_gap_eV": 0.17, "onset_of_direct_absorption_at_10_per_μm_eV": 2.63, "direct_absorption_at_589_nm_per_μm": 2.7, "efficiency_of_an_ideal_solar_cell_0.5_μm_thick_by_direct_absorption_percent": 20.1}, "ground_state": {"method": "r²SCAN", "program": "dft", "energy_above_hull_meV_per_atom": 21, "magnetic_order": "none"}, "notes_on_the_results": {"notes": ["Every transition is moved up by 0.59 eV, which makes the least direct gap 1.99 eV, as in HSE06. The band gap in HSE06 is 1.84 eV, and without phonons nothing is absorbed between the two.", "The transition across r²SCAN's least direct gap, at M, is weak: its Kane energy 2|p|²/m is 0.53 eV, as a mean over polarisations (0.80 across c and 0.00 along c). The first transition at that point whose mean Kane energy is 1 eV or more lies 2.29 eV higher.", "Some polarisation reaches 1 per μm at 1.99 eV, and at 2.30 eV all of them do, a spread of 0.31 eV. By axis, it is first reached at 1.99 eV across c and 2.30 eV along c.", "Up to 9 eV, the mean ε₂, smoothed by 0.1 eV, has peaks of 3.1 at 3.2 eV and 7.5 at 5.6 eV.", "Light of 589 nm lies above the direct gap, so the index there is the real part of a complex one, which we haven't tested and which can change fast with the wavelength. The mean index rises by 0.0987 from 656 to 486 nm, for an Abbe number of 18.9, which doesn't count, since the crystal absorbs at or near those wavelengths.", "Sunlight (AM1.5G) offers 18.6 mA/cm² above the band gap of 1.84 eV, of which a film 500 nm thick on a mirror, with no reflection at its front, absorbs 14.2 by direct transitions. With only the radiative loss of a perfect absorber with that gap, a film's efficiency would be 20.1%.", "Spin–orbit coupling, which is left out, narrows the least direct gap by 0.25 eV, and may move the onsets by as much. The absorption at 589 nm could then be much stronger.", "The remaining notes are on the crystal's structure and ground state.", "The crystal lies 21 meV per atom above another structure of this formula, one built by analogy with a form of SrCeN₂, in space group R-3m."]}, "run_times": {"this_property": ["HSE06 single point with band energies (8 atoms, 192 k-points, bands at 4 k-points): 18 s on 16 vCPUs (Intel Xeon).", "r²SCAN single point with independent-particle optics (8 atoms, 192 k-points, 96 bands, k·p interpolation between the k-points): 42 s on 4 vCPUs (Intel Xeon).", "r²SCAN single point with independent-particle optics (8 atoms, 192 k-points, 1 k-point for the optics, 46 empty bands): 12 s on 4 vCPUs (Intel Xeon).", "Together these used 8.4 vCPU-minutes."]}}